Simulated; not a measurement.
{"formula": "Ti8CN7", "space_group": "Fm-3m", "property": "electric field gradients and quadrupole couplings", "method": {"name": "r²SCAN", "program": "dft", "known_error": "In our tests on 74 crystals, 83 quadrupole couplings of various elements lay typically 10% from the measured ones, and within 25% four times in five, though small ones can be far off."}, "notes": ["The gradients are for atoms at rest. Vzz is the tensor's principal value of largest size. A coupling is the size of eQVzz/h, for the isotope's tabulated quadrupole moment Q (Stone, IAEA, INDC(NDS)-0833, 2021). A site's number counts its element's sites in the structure's order."], "structure": {"cell": {"a": 8.488}, "sites": [["Ti", "8c", 0.25, 0.25, 0.25], ["Ti", "24e", 0.2475, 0, 0], ["C", "4a", 0, 0, 0], ["N", "4b", 0.5, 0.5, 0.5], ["N", "24d", 0, 0.25, 0.25]], "relaxed_in": "r²SCAN", "starting_structure": "an ordered model of a disordered alloy, made by putting other elements into a structure from the Materials Project or the Crystallography Open Database and relaxing it with the learned potential PET-OMat"}, "values": {"sites": {"Ti1": {"Vzz_1e21_V_per_m2": 0.0}, "Ti2": {"Vzz_1e21_V_per_m2": -2.07, "asymmetry": 0.0, "isotope": "49Ti", "quadrupole_coupling_size_MHz": 12.4, "highest_NQR_line_MHz": 2.65}, "C": {"Vzz_1e21_V_per_m2": 0.0}, "N1": {"Vzz_1e21_V_per_m2": 0.0}, "N2": {"Vzz_1e21_V_per_m2": -0.17, "asymmetry": 0.45, "Vzz_axis": "along ⟨110⟩", "isotope": "14N", "quadrupole_coupling_size_MHz": 0.082, "highest_NQR_line_MHz": 0.071}}}, "ground_state": {"method": "r²SCAN", "program": "dft", "energy_above_hull_meV_per_atom": 1, "magnetic_order": "none"}, "notes_on_the_results": {"notes": ["By Löwdin's projections, N2's p orbital along the axis of Vzz holds 1.43 electrons, and the two across it 1.44 each on average. These counts move charge from anions to cations, so they compare only between sites with like neighbours, and to about 0.03 electron. In our tests an imbalance of under 0.2 electron followed the gradient poorly.", "At Ti2, a coarser mesh of k-points may change the gradient by up to a quarter, or by 0.04 × 10²¹ V/m² where it is small."]}, "run_times": {"this_property": ["r²SCAN single point with electric field gradients, 2 runs (16 atoms): 7 s (8×8×8 k-mesh) and 18 s (11×11×11 k-mesh) on 4 vCPUs.", "r²SCAN single point (16 atoms, 11×11×11 k-mesh): 16 s on 4 vCPUs (AMD EPYC).", "Together these used 2.7 vCPU-minutes."]}}